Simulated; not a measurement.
{"formula": "In12Ga6Ge", "space_group": "R-3", "property": "orbital make-up of the electronic states", "method": {"name": "r²SCAN, with Löwdin's projections of the states", "program": "our DFT code", "known_error": "In our tests on 61 crystals, our DFT code and VASP agreed within 0.05 eV on a centre and 1 point on a share nine times in ten, but another choice of orbitals often changes a share by 10 to 60% of itself, and typically moves a centre by 0.1 eV, or by 0.3 for an early metal's d and 0.7 for a metal's p."}, "notes": ["Our DFT code projects the states on free atoms' orbitals, made orthogonal by Löwdin's method, and our own script averages over energy, so counts and shares are approximate.", "A shell's centre is the mean energy of the middle 80% of its filled states, over all its element's atoms, and its marks are the means around their 10% and 90% points. Its count includes its share of the bonds, so a formally empty shell has one too.", "Energies are from the Fermi level, and states are counted down to −17 eV. A shell may have gaps between its marks, so its centre is a mean and needn't be a level. Weight in a distant band can pull a mark far out, and the centre too.", "Densities of states are of both spins, and are converged to about 5%, except beside narrow peaks and in dips. Those at the Fermi level are averaged over about 0.1 eV, so beside a steep edge they take in its tail.", "The rest of the states lies in shells that aren't named, such as most elements' outer s, or in no orbital, as between the atoms.", "These states are calculated without spin–orbit coupling, which would split In 5p."], "caution": "The crystal's structure or ground state is in some doubt; see the notes after the results.", "structure": {"cell": {"a": 11.233, "c": 12.875}, "sites": [["In", "18f", 0.0316, 0.1855, 0.797], ["In", "18f", 0.139, 0.9354, 0.4068], ["Ga", "18f", 0.0557, 0.5067, 0.6882], ["Ge", "3a", 0, 0, 0]], "relaxed_in": "r²SCAN", "starting_structure": "a calculated one from the Alexandria database"}, "values": {"filled_shells": {"In 5s": {"electrons_per_atom": 1.2, "centre_eV": -4.72, "lower_mark_eV": -8.4, "upper_mark_eV": -1.1}, "In 5p": {"electrons_per_atom": 1.7, "centre_eV": -3.49, "lower_mark_eV": -8.1, "upper_mark_eV": -0.5}, "Ga 4s": {"electrons_per_atom": 1.2, "centre_eV": -5.54, "lower_mark_eV": -9.6, "upper_mark_eV": -1.4}, "Ga 4p": {"electrons_per_atom": 1.9, "centre_eV": -3.74, "lower_mark_eV": -8.6, "upper_mark_eV": -0.6}, "Ge 4s": {"electrons_per_atom": 1.5, "centre_eV": -7.66, "lower_mark_eV": -11.1, "upper_mark_eV": -1.8}, "Ge 4p": {"electrons_per_atom": 2.4, "centre_eV": -4.31, "lower_mark_eV": -8.7, "upper_mark_eV": -0.8}}, "states_at_the_fermi_level_per_eV_per_atom": 0.4, "mean_states_per_eV_per_atom_in_ranges_from_the_fermi_level": {"−1.5 to 0 eV": 0.42, "−0.3 to 0 eV": 0.41, "0 to 0.3 eV": 0.41, "0 to 1.5 eV": 0.43}, "shares_at_the_fermi_level_percent": {"In 5p": 46, "Ga 4p": 21, "In 5s": 18, "Ga 4s": 7, "Ge 4p": 4, "Ge 4s": 1, "the rest": 2}, "states_at_the_fermi_level_per_eV_per_atom_of_its_element": {"In 5s": 0.11, "In 5p": 0.29, "Ga 4s": 0.092, "Ga 4p": 0.26, "Ge 4s": 0.087, "Ge 4p": 0.28}}, "ground_state": {"method": "r²SCAN", "program": "our DFT code", "energy_above_hull_meV_per_atom": 114, "magnetic_order": "none"}, "notes_on_the_results": {"notes": ["Within 1.5 eV of the Fermi level the density of states, per eV and atom and averaged over about 0.1 eV, is highest (0.48) at +0.90 eV. Within 1.5 eV of the Fermi level it is lowest (0.40) at the Fermi level.", "The remaining notes are on the crystal's structure and ground state.", "The crystal's relaxation moved far from the starting structure.", "Started from a learned potential's guess instead, DFT relaxes the crystal into another form, with space group R-3 and 24.57 Å³ per atom, which is 4 meV per atom lower."]}, "run_times": {"this_property": ["Our DFT code, r²SCAN single point with density of states (19 atoms, 5×5×5 k-mesh, 9×9×9 k-mesh for the density of states): 2.0 min on 16 vCPUs (Intel Xeon)."]}}